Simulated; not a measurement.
{"material": "amorphous AlGaO₃ on InGaAs₂", "family": "amorphous insulators on silicon, germanium and other cubic channels", "design": {"channel": "InGaAs2", "host": "Ga", "guest": "Al", "share": 0.5, "nitrogen": 0}, "what": "one cell of amorphous AlGaO₃", "formula": "Al25Ga25O75", "method": "Quenched from the melt with the learned potential PET-MAD, which also gave the vibrations, and relaxed with its cell in r²SCAN (our DFT code). The gap with vibrations is from one snapshot, so its difference from the gap at rest is noisy. A gap is at Γ. It passes over one filled level for every 20 anions, and up to as many empty ones that are spread over fewer than ten atoms. The optical permittivity is from r²SCAN in VASP.", "check_against_measurements": {"summary": "This method failed its check, against internal photoemission from one group on 12 channels and photoemission from seven groups on silicon. Between channels, a change in the insulator's conduction edge over the channel's valence edge was 0.68 eV off (root mean square), where 0.5 was allowed and predicting no change gives 0.70. A change of insulator was 0.69 eV off for electrons, against 0.64, and 0.87 for holes, against 0.92. Without silica, both were about twice as far off as predicting no change. Against internal photoemission, the conduction edges of insulators other than silica lay 0.5 eV too low on silicon, on average, and 0.5 eV too high on germanium. Barriers for holes were 0.7 eV too high on average, and Al₂O₃'s and HfO₂'s on silicon 0.9 to 2.3 eV too high. Nine of the alloy channels weren't compared, SiGe among them. The channel's gap, which the barrier for electrons subtracts, is unchecked, as are the density, the permittivity and the bonds.", "properties": {}}, "caveats": ["By our own rule, a cell is partly crystallised if its cations' strongest Bragg peak is over half a perfect crystal's. Glassy ones have 0.15 to 0.4 of it, and some lie between.", "The hybrid's gaps of these glasses can miss those of real films by about 2 eV either way. Silica's is 9.9 eV against a measured 8.9 (Afanas'ev and Stesmans, 2000)."], "quench_ps": 13.8, "partly_crystallised": false, "density_g_cm3": 3.943, "optical_permittivity_zz": 2.984, "gap_ev": {"r2scan": 3.376, "hse06": 4.514, "dielectric_dependent_pbe0": 6.115, "dielectric_dependent_pbe0_with_vibrations": 5.763}, "cations": {"Al": {"anions_around": 4.52, "median_bond_angstrom": 1.808}, "Ga": {"anions_around": 4.52, "median_bond_angstrom": 1.894}}, "largest_force_left_ev_angstrom": 0.012, "structure_from_learned_potential": {"lattice_angstrom": [[11.579, 0.0, 0.0], [0.0, 11.579, 0.0], [0.0, 0.0, 11.579]], "sites_fractional": [["Ga", 0.1261, 0.1367, 0.9329], ["O", 0.5521, 0.6299, 0.2815], ["O", 0.8143, 0.2231, 0.8313], ["O", 0.0177, 0.6834, 0.2962], ["O", 0.5184, 0.9807, 0.582], ["O", 0.3417, 0.1106, 0.629], ["O", 0.123, 0.9737, 0.92], ["Ga", 0.2747, 0.1932, 0.7433], ["O", 0.2621, 0.5649, 0.7539], ["O", 0.4972, 0.8427, 0.3203], ["O", 0.8911, 0.463, 0.9891], ["O", 0.3315, 0.3403, 0.7379], ["O", 0.0571, 0.9482, 0.2794], ["O", 0.3456, 0.3965, 0.9855], ["Al", 0.4966, 0.1222, 0.6354], ["O", 0.5154, 0.2565, 0.552], ["Ga", 0.4634, 0.9081, 0.0068], ["Al", 0.0443, 0.1591, 0.6454], ["Ga", 0.496, 0.8391, 0.653], ["Ga", 0.933, 0.7331, 0.4319], ["O", 0.9542, 0.857, 0.0672], ["Ga", 0.7796, 0.0936, 0.5007], ["Ga", 0.0308, 0.877, 0.6827], ["Al", 0.6476, 0.2292, 0.8556], ["Ga", 0.3859, 0.3659, 0.5827], ["Ga", 0.5072, 0.4459, 0.9815], ["Al", 0.2736, 0.7207, 0.0904], ["O", 0.647, 0.4187, 0.3639], ["O", 0.992, 0.0285, 0.7052], ["Al", 0.6275, 0.5043, 0.2389], ["Al", 0.5844, 0.2823, 0.4138], ["Al", 0.8946, 0.7042, 0.8454], ["O", 0.8009, 0.6874, 0.5107], ["O", 0.8033, 0.4322, 0.568], ["Ga", 0.8029, 0.8166, 0.1085], ["Ga", 0.4776, 0.6969, 0.4125], ["Al", 0.2952, 0.4475, 0.846], ["O", 0.6485, 0.5155, 0.9406], ["O", 0.2902, 0.0394, 0.1769], ["O", 0.6857, 0.0004, 0.3927], ["Ga", 0.6671, 0.9697, 0.799], ["O", 0.6109, 0.9359, 0.9486], ["Al", 0.234, 0.883, 0.8735], ["O", 0.6598, 0.7666, 0.121], ["Ga", 0.8491, 0.1981, 0.0035], ["O", 0.3713, 0.9331, 0.8885], ["Al", 0.7722, 0.5573, 0.0153], ["O", 0.2775, 0.2849, 0.5031], ["O", 0.8126, 0.9953, 0.8606], ["O", 0.1155, 0.1179, 0.5228], ["Ga", 0.8286, 0.3366, 0.7018], ["Al", 0.1805, 0.4435, 0.0927], ["O", 0.5227, 0.0086, 0.1307], ["Al", 0.4234, 0.3454, 0.2123], ["Al", 0.388, 0.2461, 0.9721], ["O", 0.1665, 0.4743, 0.3709], ["O", 0.1525, 0.4477, 0.9339], ["O", 0.3282, 0.6854, 0.3791], ["O", 0.4161, 0.515, 0.5743], ["Ga", 0.0543, 0.9898, 0.4363], ["O", 0.3881, 0.748, 0.7054], ["O", 0.4202, 0.7763, 0.0968], ["Al", 0.8554, 0.0923, 0.7461], ["Ga", 0.6173, 0.4976, 0.7831], ["O", 0.0467, 0.4759, 0.1669], ["O", 0.2242, 0.967, 0.4243], ["O", 0.6407, 0.8333, 0.7258], ["O", 0.9665, 0.1019, 0.9641], ["Al", 0.9629, 0.9482, 0.9336], ["Al", 0.5372, 0.7612, 0.1993], ["O", 0.9021, 0.21, 0.6301], ["O", 0.2303, 0.7434, 0.9455], ["O", 0.6911, 0.1611, 0.9956], ["O", 0.7605, 0.5149, 0.1614], ["O", 0.5149, 0.2406, 0.2864], ["Ga", 0.4398, 0.0971, 0.2338], ["O", 0.997, 0.5877, 0.4897], ["O", 0.1706, 0.8248, 0.7405], ["Al", 0.902, 0.4195, 0.156], ["O", 0.8203, 0.645, 0.7266], ["Ga", 0.7963, 0.3821, 0.4194], ["O", 0.7696, 0.9861, 0.1522], ["O", 0.2638, 0.5766, 0.1431], ["Ga", 0.8941, 0.5587, 0.6065], ["O", 0.8667, 0.2775, 0.132], ["O", 0.8633, 0.8273, 0.2803], ["O", 0.9076, 0.4305, 0.3219], ["Ga", 0.6961, 0.7139, 0.6265], ["O", 0.3912, 0.2159, 0.1197], ["Ga", 0.2199, 0.9336, 0.2692], ["O", 0.2983, 0.1565, 0.8951], ["O", 0.588, 0.6094, 0.684], ["Al", 0.8078, 0.9694, 0.3013], ["O", 0.1444, 0.2262, 0.0589], ["O", 0.9523, 0.8382, 0.8182], ["Al", 0.6575, 0.0304, 0.0612], ["O", 0.8202, 0.695, 0.9764], ["O", 0.0268, 0.628, 0.8433], ["O", 0.9471, 0.4388, 0.7353], ["O", 0.2564, 0.3545, 0.1961], ["O", 0.5248, 0.2919, 0.925], ["O", 0.2227, 0.1923, 0.3258], ["O", 0.6713, 0.354, 0.754], ["O", 0.5772, 0.1164, 0.77], ["Al", 0.4169, 0.6004, 0.6994], ["Al", 0.2334, 0.1908, 0.1722], ["O", 0.4235, 0.0678, 0.3915], ["Ga", 0.0053, 0.4728, 0.879], ["Al", 0.2443, 0.3421, 0.3638], ["O", 0.5225, 0.4409, 0.1417], ["Al", 0.0223, 0.8161, 0.2085], ["O", 0.7516, 0.0429, 0.6455], ["O", 0.3857, 0.4237, 0.3421], ["O", 0.0052, 0.8546, 0.5251], ["Ga", 0.5358, 0.9548, 0.4235], ["O", 0.1819, 0.8061, 0.1755], ["O", 0.8981, 0.0436, 0.4056], ["Ga", 0.1726, 0.6774, 0.8081], ["Ga", 0.2928, 0.5556, 0.3075], ["Al", 0.0295, 0.5307, 0.3346], ["O", 0.4543, 0.5118, 0.833], ["O", 0.7294, 0.234, 0.4423], ["Al", 0.2705, 0.1175, 0.4654], ["O", 0.1184, 0.2044, 0.7704], ["O", 0.5645, 0.7656, 0.5222]]}, "structure_after_r2scan": {"lattice_angstrom": [[11.7, 0.032, 0.071], [0.032, 11.866, 0.146], [0.071, 0.146, 10.975]], "sites_fractional": [["Ga", 0.1342, 0.1363, 0.9252], ["O", 0.5509, 0.6269, 0.3], ["O", 0.8145, 0.2233, 0.8313], ["O", 0.0144, 0.6809, 0.2773], ["O", 0.5153, 0.9832, 0.5992], ["O", 0.3327, 0.1171, 0.6195], ["O", 0.1265, 0.975, 0.9144], ["Ga", 0.2625, 0.2297, 0.7091], ["O", 0.2684, 0.5707, 0.747], ["O", 0.4872, 0.8585, 0.3027], ["O", 0.8903, 0.4711, 0.9887], ["O", 0.3494, 0.3558, 0.7353], ["O", 0.0662, 0.9406, 0.2685], ["O", 0.341, 0.3962, 0.99], ["Al", 0.485, 0.1253, 0.6396], ["O", 0.5031, 0.2635, 0.5533], ["Ga", 0.465, 0.9085, 0.0036], ["Al", 0.0425, 0.1567, 0.6333], ["Ga", 0.4968, 0.8432, 0.6718], ["Ga", 0.9243, 0.7335, 0.421], ["O", 0.9557, 0.8558, 0.064], ["Ga", 0.7785, 0.0923, 0.4968], ["Ga", 0.0308, 0.8809, 0.6765], ["Al", 0.6455, 0.2328, 0.8587], ["Ga", 0.387, 0.3882, 0.5625], ["Ga", 0.5055, 0.4442, 0.9881], ["Al", 0.2849, 0.7148, 0.0859], ["O", 0.6412, 0.4141, 0.3726], ["O", 0.9931, 0.0297, 0.704], ["Al", 0.6215, 0.5054, 0.2466], ["Al", 0.5854, 0.278, 0.4167], ["Al", 0.9011, 0.7064, 0.8461], ["O", 0.7922, 0.6845, 0.5034], ["O", 0.8001, 0.4345, 0.5675], ["Ga", 0.8037, 0.8108, 0.1131], ["Ga", 0.4665, 0.6606, 0.4446], ["Al", 0.2967, 0.453, 0.8437], ["O", 0.6473, 0.5173, 0.9479], ["O", 0.2911, 0.0386, 0.1828], ["O", 0.6823, 0.9938, 0.4011], ["Ga", 0.675, 0.9741, 0.7873], ["O", 0.6111, 0.9338, 0.9397], ["Al", 0.2367, 0.8854, 0.8653], ["O", 0.6633, 0.7556, 0.1314], ["Ga", 0.8521, 0.1932, 0.0068], ["O", 0.3718, 0.9375, 0.8805], ["Al", 0.7704, 0.5611, 0.0202], ["O", 0.2453, 0.3191, 0.5419], ["O", 0.8146, 0.9964, 0.8715], ["O", 0.1147, 0.1065, 0.5095], ["Ga", 0.8339, 0.3357, 0.7017], ["Al", 0.1877, 0.4412, 0.0908], ["O", 0.5202, 0.0173, 0.1174], ["Al", 0.4171, 0.3371, 0.2241], ["Al", 0.3832, 0.2495, 0.9649], ["O", 0.1603, 0.4759, 0.3756], ["O", 0.1538, 0.4477, 0.9268], ["O", 0.3306, 0.6803, 0.3698], ["O", 0.4261, 0.5408, 0.5627], ["Ga", 0.0494, 0.984, 0.4271], ["O", 0.3924, 0.7495, 0.7264], ["O", 0.4277, 0.7695, 0.0891], ["Al", 0.8615, 0.0958, 0.7536], ["Ga", 0.6237, 0.4988, 0.7833], ["O", 0.0506, 0.4728, 0.1619], ["O", 0.2244, 0.9472, 0.4307], ["O", 0.6487, 0.8332, 0.7259], ["O", 0.9712, 0.1043, 0.9562], ["Al", 0.9657, 0.9522, 0.9309], ["Al", 0.536, 0.7558, 0.2087], ["O", 0.9028, 0.2102, 0.6218], ["O", 0.2327, 0.7458, 0.9389], ["O", 0.6932, 0.1623, 0.0027], ["O", 0.7556, 0.5102, 0.1701], ["O", 0.5139, 0.2347, 0.2898], ["Ga", 0.4423, 0.0915, 0.2358], ["O", 0.9908, 0.5936, 0.4841], ["O", 0.1724, 0.8294, 0.7273], ["Al", 0.9066, 0.4169, 0.1524], ["O", 0.8197, 0.6428, 0.7324], ["Ga", 0.793, 0.3783, 0.4165], ["O", 0.7666, 0.975, 0.1482], ["O", 0.2675, 0.5719, 0.1382], ["Ga", 0.8898, 0.5573, 0.6065], ["O", 0.8721, 0.2781, 0.1334], ["O", 0.8591, 0.8252, 0.2892], ["O", 0.9102, 0.4286, 0.3228], ["Ga", 0.6977, 0.7171, 0.6284], ["O", 0.3856, 0.2158, 0.1223], ["Ga", 0.2307, 0.9196, 0.2684], ["O", 0.2956, 0.1723, 0.8739], ["O", 0.5898, 0.6138, 0.6844], ["Al", 0.801, 0.9617, 0.3041], ["O", 0.1466, 0.2176, 0.0624], ["O", 0.9514, 0.8398, 0.8159], ["Al", 0.659, 0.0266, 0.0529], ["O", 0.8262, 0.6942, 0.9841], ["O", 0.0323, 0.6316, 0.8333], ["O", 0.9482, 0.44, 0.7307], ["O", 0.2533, 0.3527, 0.2071], ["O", 0.524, 0.2956, 0.9315], ["O", 0.2452, 0.1927, 0.3447], ["O", 0.6762, 0.3586, 0.7588], ["O", 0.5788, 0.1257, 0.7692], ["Al", 0.4236, 0.6085, 0.7093], ["Al", 0.237, 0.186, 0.1798], ["O", 0.425, 0.0563, 0.4006], ["Ga", 0.0085, 0.4797, 0.8759], ["Al", 0.2313, 0.34, 0.3819], ["O", 0.5115, 0.4421, 0.156], ["Al", 0.0369, 0.8125, 0.1954], ["O", 0.7592, 0.0422, 0.6518], ["O", 0.3776, 0.4123, 0.3674], ["O", 0.9962, 0.8521, 0.5174], ["Ga", 0.5337, 0.9354, 0.4317], ["O", 0.1934, 0.7997, 0.1715], ["O", 0.8954, 0.0419, 0.3962], ["Ga", 0.1779, 0.6831, 0.7965], ["Ga", 0.2868, 0.5508, 0.3108], ["Al", 0.027, 0.5328, 0.3279], ["O", 0.4566, 0.5157, 0.8385], ["O", 0.7282, 0.2319, 0.4436], ["Al", 0.277, 0.0849, 0.4658], ["O", 0.1124, 0.2124, 0.7578], ["O", 0.546, 0.7747, 0.5209]]}, "run_times": ["r²SCAN and HSE06 on the channel's crystal in our DFT code (8 atoms): 279 s on 16 vCPUs (AMD EPYC).", "melt, quench and vibrations of the glass with PET-MAD, 6 runs (125 atoms): 2,563 to 3,198 s each on 4 vCPUs (AMD EPYC).", "r²SCAN relaxation of the glass in our DFT code, 6 runs (125 atoms): 83 to 258 s each on 16 vCPUs (AMD EPYC).", "levels of the glass in our DFT code, once with HSE06 and twice with dielectric-dependent PBE0, 6 runs (125 atoms): 264 to 330 s each on 16 vCPUs (AMD EPYC).", "melt and quench of the insulator on the channel with PET-MAD, 10 runs (270 atoms): 1,640 to 2,288 s each on 16 vCPUs (AMD EPYC).", "r²SCAN relaxation of the stack in our DFT code, 10 runs (270 atoms): 268 to 981 s each on 16 vCPUs (AMD EPYC, Intel Xeon)."]}